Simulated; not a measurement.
{"series": "Guests put into the same voids of amorphous MoN, in which only the guest changes", "guest": "Ga", "host": "amorphous MoN", "what": "One extra Ga atom, put in turn into each cell's roomiest void and the roomiest that lies 4.5 Å or more from that, and the lowest way that was found out of the place in which it comes to rest. That can be the site of a host atom, which it has pushed away. These are single hops, often uphill or with neighbours moving too, and not a path across the film.", "method": "Plane-wave PAW DFT in our DFT code, in neutral cells at the host's own lattice, with a Gaussian smearing of 0.1 eV and no vibrational terms. r²SCAN relaxed the atoms to about 0.025 eV/Å, and ran climbing-image elastic bands to 0.06, at the one k-point (¼, ¼, ¼) and without the program's default test that a top has only one unstable direction. Its energies are single points with a search for lower electronic states, on a shifted 2×2×2 mesh, with a smooth cutoff centred on 510 eV, and are extrapolated to no smearing. PBEsol and RPBE have the same structures, scaled to the host's volume in that functional, with no relaxation or search of their own, so a very low barrier can come out negative. They start from r²SCAN's state, or for a foreign guest from V to Ni afresh, with a moment on it.", "search": "The learned potential PET-MAD-S 1.6 let the guest fall, up to six times, to any lower state that it found within 2 Å or behind a barrier under 0.3 eV. It then pulled it in up to 16 directions until it rested in a well 2 Å or more away, and relaxed up to six of those paths. r²SCAN ran up to four of the lowest. From r²SCAN's start, another learned potential then made bands to up to 32 points around the guest, and r²SCAN ran up to three of the lowest. Where r²SCAN met a lower start, both searches proposed again from there, for up to six rounds in all. r²SCAN's lowest band from the last start that moves the guest 1.8 Å or more is given, with any that ends in a well preferred. In 2 of the voids a like guest's result pointed to a much lower path or site, so its path, or its whole structure with this guest in its place, was tried too, with more rounds from any lower start. ", "definitions": "The solution energy is the cell's with the guest, less the host's and that of an atom of the guest's element. Where the host relaxed to a lower state once the guest was taken out, that state is the reference (host_settled_by_eV). The barrier is the path's top over its start, and the top over the element is the sum of those two. Any settling of the glass along the path counts in its top and end. Where the guest's resting place includes the chief moves of a still lower state, which the same cell reached once a guest was taken out in another run, that one is the reference (host_settled_in_another_run_by_eV). An element's reference is its crystal, relaxed in each functional: orthorhombic (α) Ga. A rate is (kT/h) exp(−barrier/kT), with that prefactor assumed, for a guest that is already at the start. It ignores the hop back, and so is no rate of diffusion. Neighbours lie within 0.45 Å of the sum of the two covalent radii. Charges and volumes are Bader's, and are null where the program warned of unstable basins at or beside the guest, and for Be, whose charges proved erratic. Moments are Hirshfeld's, and in a host that is otherwise no magnet a small one on the cell alone may be an artefact. atoms_near lists those within 3.6 Å of the guest, by their x, y and z from it in Å. band is at the one k-point, and gives each image's distance of the guest from its start in Å, and its energy in eV. Of the other bands, an unfinished one was usually stopped as too high, so its top is no saddle, and one to no well ends under 0.05 eV below its top. band's_warnings are the program's own codes. estimated_change_at_a_relaxed_volume_eV comes from the pressures and the bulk modulus, and isn't included in any value.", "lab_check": "This missed its check. It rests on three loose measurements of Cu's activation energy, with a mark of 25% on average. The last probably includes the energy of solution, and our mean top over the element is 58% under it. We found no value that we could use for amorphous Ta–N, Ta–Si–N, Ti–Si–N, W–N or a carbide. In 32 scored cases in metallic glasses the same barrier was on average 53% off, and too low in all. So these single hops' barriers and rates shouldn't be taken for those of long-range diffusion. No solution energy was checked.", "known_errors": "Sites differ, so in nitrides and carbides a case's mean solution energy has a standard error of about 0.24 eV (34% of its typical size), and its mean barrier one of 0.23 eV (18%). In other hosts those are 0.16 eV (26%) and 0.18 eV (16%). A missed path leaves a barrier too high, and a missed site leaves a solution energy too high and usually its barrier too low. A settling of the glass that no run exposed counts as binding, and leaves a solution energy too low. The later rounds of the search lowered the first round's top by over 0.1 eV in 161 of 791 voids. In 5% of hops the motion across the top is chiefly the host's, so the barrier of the guest's own step may differ. In 15 cases, a search twice as hard from another seed moved 90 solution energies by a mean of 0.24 eV (31% of their mean size): 22 down and 14 up by over 0.1 eV, and at worst by 2.0. It moved 88 barriers by a mean of 0.29 eV (22% of their mean size): 22 down and 24 up by over 0.1 eV, and at worst by 2.5. It moved those 15 cases' mean barriers by a mean of 0.16 eV (12% of their mean size). Going from the one k-point to the mesh moved 1309 barriers of voids and vacancies by a mean of 0.05 eV (5% of their mean size), and a 3×3×3 mesh then moved 16 voids' barriers by a mean of 0.02 eV (1% of their mean size). VASP's r²SCAN, on the same structures, differed from 23 barriers by a mean of 0.005 eV (0.5% of their mean size). The test of a top's order left 13 voids' barriers unchanged, 12 of them in metallic glasses. Three more, in trial cells of nitrides, gave no comparison, as the repeat found a lower start. No larger cell was tried.", "the_host": {"cells": "3 periodic cells with no surface, chosen from four or five for a low energy and no strong Bragg peak, though so small a cell can be partly ordered or demixed. Learned potentials quenched them from the melt (NEP89, under 1 GPa, at about 400 K/ps; PET-MAD-S 1.6 at about 200 K/ps), with springs to keep hot anions from pairing. The learned PET-MAD-S 1.6 annealed each briefly and kept whichever of 430 or more local disturbances, swaps of unlike atoms among them, lowered it, and r²SCAN relaxed it to about zero stress. Such a glass can still settle further, and a deposited film can be more porous, less pure or crystalline.", "atoms_in_a_cell": {"Mo": 56, "N": 56}, "in_r²SCAN_without_spin": {"density_g_cm3": 7.95, "one_cell's_rough_bulk_modulus_GPa": 240, "states_at_the_Fermi_level_per_eV_and_atom": 0.39, "mean_Bader_charges_e": {"Mo": 1.4, "N": -1.4}}}, "over_the_voids": {"solution_energy_eV": {"count": 6, "mean": {"PBEsol": 0.22, "RPBE": 0.74}, "r²SCAN's_range": [0.24], "r²SCAN's_standard_error": 0.11, "methods'_agreement_beyond_0.05_eV": {"on_each_member's_sign": {"agree": 4, "disagree": 2}, "on_each_pair's_order": {"agree": 11, "disagree": 1, "too_close_to_tell": 3}}}, "barrier_eV": {"count": 6, "mean": {"r²SCAN": 1.47, "PBEsol": 1.41, "RPBE": 1.3}, "r²SCAN's_standard_error": 0.3, "methods'_agreement_beyond_0.05_eV": {"on_each_member's_sign": {"agree": 6, "disagree": 0}, "on_each_pair's_order": {"agree": 12, "disagree": 1, "too_close_to_tell": 2}}}, "top_over_the_element_eV": {"count": 6, "mean": {"r²SCAN": 1.96, "PBEsol": 1.63, "RPBE": 2.03}, "r²SCAN's_standard_error": 0.32, "methods'_agreement_beyond_0.05_eV": {"on_each_member's_sign": {"agree": 6, "disagree": 0}, "on_each_pair's_order": {"agree": 11, "disagree": 0, "too_close_to_tell": 4}}}}, "voids": [{"cell": 1, "barrier_eV": {"PBEsol": 1.34, "RPBE": 1.02}, "end_over_start_eV": {"PBEsol": -0.01, "RPBE": 0.2}, "log10_of_the_hop's_rate_per_s": {"100 °C": {"r²SCAN": -4.3, "PBEsol": -5.2, "RPBE": -0.8, "spread": 4.4}, "400 °C": {"r²SCAN": 3.6, "PBEsol": 3.1, "RPBE": 5.5, "spread": 2.4}}, "host_settled_by_eV": {"r²SCAN": 0.1}, "in_r²SCAN": {"start's_distance_from_the_void_Å": 1.0, "at_the_start": {"neighbours": {"Mo": {"count": 5, "shortest_Å": 2.44, "mean_Å": 2.92}, "N": {"count": 4, "shortest_Å": 1.92, "mean_Å": 2.1}}, "charge_e": 1.2, "volume_Å³": 11.1, "moment_μB": 0.0, "atoms_near": "N -0.02 -1.73 -0.83; N -1.12 -0.58 1.47; N 1.71 0.36 1.33; N 0.07 2.32 0.50; Mo 1.78 1.62 -0.39; N -2.63 0.01 -1.20; Mo -0.63 -2.63 1.13; Mo 0.30 -0.01 3.00; Mo -1.88 -1.81 -1.65; Mo -2.98 -0.72 0.58; N 1.28 1.75 -2.42; Mo -0.16 2.99 -1.37; Mo 1.70 -2.74 -0.67; N -1.47 1.94 -2.39; N -2.98 1.42 1.11; Mo 2.61 -1.30 1.98"}, "host_atoms_displaced_over_1_Å_at_the_start": {}, "rise_in_the_cell's_pressure_on_insertion_GPa": 1.04, "estimated_change_at_a_relaxed_volume_eV": {"solution_energy": -0.01, "barrier": -0.06}, "at_the_top": {"neighbours": {"Mo": {"count": 5, "shortest_Å": 2.56, "mean_Å": 2.79}, "N": {"count": 4, "shortest_Å": 2.06, "mean_Å": 2.06}}, "charge_e": 1.25, "volume_Å³": 10.3, "moment_μB": 0.0}, "moving_most_across_the_top": "N, 4.1 Å from the guest", "at_the_end": {"neighbours": {"Mo": {"count": 6, "shortest_Å": 2.58, "mean_Å": 2.88}, "N": {"count": 3, "shortest_Å": 1.95, "mean_Å": 2.04}}, "charge_e": 1.14, "volume_Å³": 11.2, "moment_μB": 0.0}, "jump_Å": 3.27, "neighbours_left_behind": 7, "other_atoms_that_moved_over_1_Å": ["N 1.9", "N 1.7", "Mo 1.3", "Mo 1.1"], "band": [[0.0, 0.0], [0.2, 0.36], [0.3, 0.5], [0.7, 0.19], [1.3, 0.88], [1.7, 1.27], [2.1, 1.35], [2.3, 1.12], [2.7, 0.7], [3.1, 0.42], [3.3, 0.33]], "other_bands'_tops_eV": ["2.07", "3.11", "2.42 (unfinished)", "2.89 (unfinished)"], "proposed_paths_that_gave_no_band": 1, "moved_with_spin": false, "rise_in_the_cell's_pressure_from_start_to_top_GPa": 1.21}}, {"cell": 1, "solution_energy_eV": {"r²SCAN": 0.25, "PBEsol": -0.24, "RPBE": 0.42}, "barrier_eV": {"r²SCAN": 0.67, "PBEsol": 0.81, "RPBE": 0.66}, "top_over_the_element_eV": {"PBEsol": 0.57, "RPBE": 1.08}, "end_over_start_eV": {"PBEsol": 0.69, "RPBE": 0.53}, "log10_of_the_hop's_rate_per_s": {"100 °C": {"r²SCAN": 3.9, "PBEsol": 2.0, "RPBE": 4.0, "spread": 2.0}, "400 °C": {"r²SCAN": 8.1, "PBEsol": 7.1, "RPBE": 8.2, "spread": 1.1}}, "in_r²SCAN": {"start's_distance_from_the_void_Å": 3.8, "at_the_start": {"neighbours": {"Mo": {"count": 6, "shortest_Å": 2.6, "mean_Å": 2.77}, "N": {"count": 1, "shortest_Å": 2.04, "mean_Å": 2.04}}, "charge_e": 0.23, "volume_Å³": 16.1, "moment_μB": 0.0}, "host_atoms_displaced_over_1_Å_at_the_start": {"N": 1}, "rise_in_the_cell's_pressure_on_insertion_GPa": 0.79, "estimated_change_at_a_relaxed_volume_eV": {"solution_energy": -0.01, "barrier": -0.02}, "at_the_top": {"neighbours": {"Mo": {"count": 6, "shortest_Å": 2.48, "mean_Å": 2.83}, "N": {"count": 3, "shortest_Å": 1.94, "mean_Å": 2.12}}, "charge_e": 0.91, "volume_Å³": 12.3, "moment_μB": 0.0}, "moving_most_across_the_top": "the guest", "at_the_end": {"neighbours": {"Mo": {"count": 5, "shortest_Å": 2.55, "mean_Å": 2.74}, "N": {"count": 3, "shortest_Å": 1.94, "mean_Å": 2.01}}, "charge_e": 1.07, "volume_Å³": 11.2, "moment_μB": 0.0}, "jump_Å": 3.12, "neighbours_left_behind": 4, "other_atoms_that_moved_over_1_Å": ["N 1.1"], "band": [[0.0, 0.0], [0.2, 0.17], [0.8, 0.46], [1.4, 0.39], [2.0, 0.44], [2.6, 0.59], [2.9, 0.43], [3.1, 0.35]], "other_bands'_tops_eV": ["1.17", "3.32 (unfinished)"], "moved_with_spin": false, "rise_in_the_cell's_pressure_from_start_to_top_GPa": 0.56}}, {"cell": 2, "solution_energy_eV": {"PBEsol": 0.15}, "barrier_eV": {"PBEsol": 0.45, "RPBE": 0.48}, "top_over_the_element_eV": {"PBEsol": 0.6, "RPBE": 1.12}, "end_over_start_eV": {"PBEsol": 0.32, "RPBE": 0.32}, "log10_of_the_hop's_rate_per_s": {"100 °C": {"r²SCAN": 4.3, "PBEsol": 6.8, "RPBE": 6.4, "spread": 2.5}, "400 °C": {"r²SCAN": 8.4, "PBEsol": 9.8, "RPBE": 9.6, "spread": 1.4}}, "host_settled_by_eV": {"r²SCAN": 0.25}, "in_r²SCAN": {"start's_distance_from_the_void_Å": 0.8, "at_the_start": {"neighbours": {"Mo": {"count": 6, "shortest_Å": 2.59, "mean_Å": 2.72}, "N": {"count": 2, "shortest_Å": 2.08, "mean_Å": 2.13}}, "charge_e": 0.51, "volume_Å³": 13.1, "moment_μB": 0.0}, "host_atoms_displaced_over_1_Å_at_the_start": {"N": 1}, "rise_in_the_cell's_pressure_on_insertion_GPa": 1.15, "estimated_change_at_a_relaxed_volume_eV": {"solution_energy": -0.03, "barrier": -0.04}, "at_the_top": {"neighbours": {"Mo": {"count": 5, "shortest_Å": 2.46, "mean_Å": 2.66}, "N": {"count": 1, "shortest_Å": 2.12, "mean_Å": 2.12}}, "charge_e": 0.23, "volume_Å³": 15.1, "moment_μB": 0.0}, "moving_most_across_the_top": "the guest", "at_the_end": {"neighbours": {"Mo": {"count": 7, "shortest_Å": 2.47, "mean_Å": 2.73}, "N": {"count": 1, "shortest_Å": 2.0, "mean_Å": 2.0}}, "charge_e": 0.09, "volume_Å³": 15.1, "moment_μB": 0.0}, "jump_Å": 1.97, "neighbours_left_behind": 4, "other_atoms_that_moved_over_1_Å": ["N 1.8"], "band": [[0.0, 0.0], [0.1, 0.49], [0.1, 0.56], [0.2, 0.41], [0.3, 0.32], [0.5, 0.5], [1.0, 0.63], [1.6, 0.45], [2.0, 0.37]], "other_bands'_tops_eV": ["1.76", "2.06 (unfinished)", "2.64 (unfinished)", "3.69 (unfinished)", "2.25 (unfinished)"], "proposed_paths_that_gave_no_band": 2, "moved_with_spin": false, "rise_in_the_cell's_pressure_from_start_to_top_GPa": 0.67}}, {"cell": 2, "solution_energy_eV": {"r²SCAN": 0.24, "PBEsol": -0.07, "RPBE": 0.6}, "barrier_eV": {"r²SCAN": 1.93, "PBEsol": 2.12, "RPBE": 1.68}, "top_over_the_element_eV": {"r²SCAN": 2.17, "PBEsol": 2.05, "RPBE": 2.28}, "end_over_start_eV": {"r²SCAN": 0.25, "PBEsol": 0.48, "RPBE": 0.15}, "log10_of_the_hop's_rate_per_s": {"100 °C": {"r²SCAN": -13.2, "PBEsol": -15.7, "RPBE": -9.8, "spread": 5.9}, "400 °C": {"r²SCAN": -1.3, "PBEsol": -2.7, "RPBE": 0.6, "spread": 3.3}}, "host_settled_in_another_run_by_eV": {"r²SCAN": 0.24}, "in_r²SCAN": {"start's_distance_from_the_void_Å": 1.0, "at_the_start": {"neighbours": {"Mo": {"count": 6, "shortest_Å": 2.56, "mean_Å": 2.78}, "N": {"count": 2, "shortest_Å": 1.96, "mean_Å": 2.02}}, "charge_e": 0.48, "volume_Å³": 14.2, "moment_μB": 0.0, "cell's_moment_μB": 0.6, "atoms_near": "N 0.84 1.76 -0.23; N -1.75 1.13 0.13; Mo 1.06 -2.22 0.72; Mo 1.03 -1.67 -1.86; Mo -2.16 -0.24 -1.73; Mo 0.82 1.61 2.11; N 2.57 -1.09 -0.15; Mo -2.30 0.02 1.73; N -0.95 1.25 -2.46; Mo -0.93 2.74 -0.69; N 1.35 0.09 -2.79; N 2.66 0.77 1.78; N -0.18 -3.30 -0.42; Mo 0.96 2.16 -2.42; N -0.96 1.11 3.06; N 1.35 -1.54 2.76; N -3.46 -0.66 -0.02; Mo 2.76 2.27 0.24"}, "host_atoms_displaced_over_1_Å_at_the_start": {"Mo": 1, "N": 1}, "rise_in_the_cell's_pressure_on_insertion_GPa": 1.65, "estimated_change_at_a_relaxed_volume_eV": {"solution_energy": -0.02, "barrier": -0.07}, "at_the_top": {"neighbours": {"Mo": {"count": 6, "shortest_Å": 2.5, "mean_Å": 2.85}, "N": {"count": 4, "shortest_Å": 1.9, "mean_Å": 2.07}}, "charge_e": 1.12, "volume_Å³": 10.7, "moment_μB": 0.0, "cell's_moment_μB": 0.2}, "moving_most_across_the_top": "the guest", "at_the_end": {"neighbours": {"Mo": {"count": 6, "shortest_Å": 2.63, "mean_Å": 2.74}, "N": {"count": 4, "shortest_Å": 1.92, "mean_Å": 2.11}}, "charge_e": 1.09, "volume_Å³": 9.6, "moment_μB": 0.0}, "jump_Å": 5.47, "neighbours_left_behind": 8, "other_atoms_that_moved_over_1_Å": ["N 1.2", "Mo 1.2"], "band": [[0.0, 0.0], [0.2, 0.58], [0.2, 0.56], [0.2, 0.18], [0.9, 1.02], [1.9, 1.65], [3.0, 1.79], [4.1, 0.83], [5.2, 0.06], [5.4, 0.84], [5.5, 0.22]], "band's_warnings": ["neb_end_point"], "other_bands'_tops_eV": ["2.45", "2.66 (unfinished)", "3.23 (unfinished)"], "proposed_paths_that_gave_no_band": 2, "moved_with_spin": false, "rise_in_the_cell's_pressure_from_start_to_top_GPa": 1.14}}, {"cell": 3, "log10_of_the_hop's_rate_per_s": {"100 °C": {"r²SCAN": -19.3, "PBEsol": -15.3, "RPBE": -15.7, "spread": 4.0}, "400 °C": {"r²SCAN": -4.7, "PBEsol": -2.5, "RPBE": -2.7, "spread": 2.2}}, "host_settled_in_another_run_by_eV": {"r²SCAN": 0.25}, "in_r²SCAN": {"start's_distance_from_the_void_Å": 1.3, "at_the_start": {"neighbours": {"Mo": {"count": 4, "shortest_Å": 2.74, "mean_Å": 2.97}, "N": {"count": 3, "shortest_Å": 1.89, "mean_Å": 1.99}}, "charge_e": 1.14, "volume_Å³": 11.8, "moment_μB": 0.0}, "host_atoms_displaced_over_1_Å_at_the_start": {"Mo": 3, "N": 3}, "rise_in_the_cell's_pressure_on_insertion_GPa": 1.79, "estimated_change_at_a_relaxed_volume_eV": {"solution_energy": -0.11, "barrier": 0.01}, "at_the_top": {"neighbours": {"Mo": {"count": 7, "shortest_Å": 2.53, "mean_Å": 2.82}, "N": {"count": 2, "shortest_Å": 2.1, "mean_Å": 2.21}}, "charge_e": 0.55, "volume_Å³": 12.9, "moment_μB": 0.0}, "moving_most_across_the_top": "the guest", "at_the_end": {"neighbours": {"Mo": {"count": 6, "shortest_Å": 2.53, "mean_Å": 2.74}, "N": {"count": 2, "shortest_Å": 1.99, "mean_Å": 2.16}}, "charge_e": 0.54, "volume_Å³": 12.7, "moment_μB": 0.0, "cell's_moment_μB": 0.5}, "jump_Å": 2.48, "neighbours_left_behind": 5, "other_atoms_that_moved_over_1_Å": ["Mo 1.2"], "band": [[0.0, 0.0], [0.2, 0.26], [0.9, 1.16], [1.6, 2.0], [1.9, 2.17], [2.3, 2.39], [2.5, 2.22]], "other_bands'_tops_eV": ["3.41", "2.53 (unfinished)", "2.56 (unfinished)", "2.96 (unfinished)", "4.56 (unfinished)", "3.30 (unfinished)"], "moved_with_spin": false, "rise_in_the_cell's_pressure_from_start_to_top_GPa": -0.08}}, {"cell": 3, "took_the_site_of_a_host_atom": "Mo", "solution_energy_eV": {"r²SCAN": 0.71, "PBEsol": 0.42, "RPBE": 0.76}, "barrier_eV": {"r²SCAN": 1.92, "PBEsol": 1.67, "RPBE": 1.84}, "top_over_the_element_eV": {"r²SCAN": 2.64, "PBEsol": 2.08, "RPBE": 2.6}, "end_over_start_eV": {"r²SCAN": 1.37, "PBEsol": 1.01, "RPBE": 1.2}, "log10_of_the_hop's_rate_per_s": {"100 °C": {"r²SCAN": -13.1, "PBEsol": -9.6, "RPBE": -11.9, "spread": 3.5}, "400 °C": {"r²SCAN": -1.3, "PBEsol": 0.7, "RPBE": -0.6, "spread": 2.0}}, "in_r²SCAN": {"start's_distance_from_the_void_Å": 2.5, "at_the_start": {"neighbours": {"Mo": {"count": 6, "shortest_Å": 2.56, "mean_Å": 2.79}, "N": {"count": 2, "shortest_Å": 1.98, "mean_Å": 2.05}}, "charge_e": 0.6, "volume_Å³": 12.5, "moment_μB": 0.0}, "host_atoms_displaced_over_1_Å_at_the_start": {"Mo": 2, "N": 1}, "rise_in_the_cell's_pressure_on_insertion_GPa": 2.48, "estimated_change_at_a_relaxed_volume_eV": {"solution_energy": -0.12, "barrier": 0.01}, "at_the_top": {"neighbours": {"Mo": {"count": 5, "shortest_Å": 2.5, "mean_Å": 2.74}, "N": {"count": 2, "shortest_Å": 1.85, "mean_Å": 2.06}}, "charge_e": 0.5, "volume_Å³": 13.6, "moment_μB": 0.0}, "moving_most_across_the_top": "Mo, 2.5 Å from the guest", "at_the_end": {"neighbours": {"Mo": {"count": 7, "shortest_Å": 2.5, "mean_Å": 2.82}, "N": {"count": 2, "shortest_Å": 1.97, "mean_Å": 2.09}}, "charge_e": 0.7, "volume_Å³": 12.0, "moment_μB": 0.0, "cell's_moment_μB": 0.3}, "jump_Å": 3.68, "neighbours_left_behind": 7, "other_atoms_that_moved_over_1_Å": ["Mo 2.6", "Mo 1.8", "Mo 1.6", "N 1.5", "N 1.3"], "band": [[0.0, 0.0], [0.3, 0.16], [0.8, 0.59], [1.1, 1.13], [1.4, 1.69], [1.7, 2.05], [1.9, 1.01], [1.8, 0.63], [1.8, 0.74], [3.0, 1.37], [3.3, 1.58], [3.8, 1.64], [3.7, 1.48]], "band's_warnings": ["neb_end_point"], "other_bands'_tops_eV": ["2.54", "1.15 (to no well)", "2.64 (unfinished)"], "moved_with_spin": false, "rise_in_the_cell's_pressure_from_start_to_top_GPa": -0.13}}], "run_times": ["a search for paths on the learned potential PET-MAD-S 1.6 (113 atoms): 3,994 s on 16 vCPUs (Intel Xeon).", "r²SCAN relaxations and elastic bands in our DFT code, for a guest in a void, 21 runs (113 atoms): 14 to 183 s each on one H100.", "searches for saddles and their ends with a learned potential, and not DFT, 8 runs (113 atoms): 22 to 109 s each on one shared H100.", "a search for paths on the learned potential PET-MAD-S 1.6, 3 runs (113 atoms): 1,784 to 2,698 s each on 4 vCPUs (AMD EPYC).", "searches for lower electronic states, and single points in r²SCAN, PBEsol and RPBE, in our DFT code, 9 runs (112 to 113 atoms): 30 to 142 s each on one H100.", "r²SCAN relaxation of an element's crystal in our DFT code (4 atoms): 23 s on 8 vCPUs (AMD EPYC).", "PBEsol relaxation of an element's crystal in our DFT code (4 atoms): 18 s on 8 vCPUs (AMD EPYC).", "RPBE relaxation of an element's crystal in our DFT code (4 atoms): 18 s on 8 vCPUs (AMD EPYC).", "searches for lower electronic states, and single points in r²SCAN, PBEsol and RPBE, in our DFT code, 2 runs (112 atoms): 28 to 36 s each on one H200."]}